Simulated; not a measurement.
{"formula": "La2RhN3", "space_group": "Immm", "property": "surface energy and work function", "of": {"face": "(1 0 1)", "termination": "La, with N at 0.66 Å beneath it as cut"}, "method": {"name": "r²SCAN on a slab", "program": "dft", "known_error": "In our r²SCAN tests, work functions were 0.2 eV too low on average and up to 0.7 (37 faces of 16 crystals), and five elements' mean surface energies within 21% of measurement; compounds' are untested."}, "notes": ["The surface stress is rough: in our test on one face of a metal, it went from 0.8 to 1.9 N/m with the mesh and the thickness.", "The cut breaks 23.2 La–N (2.65 to 2.73 Å), 15.4 La–La (3.71 to 3.72 Å) and 15.4 La–Rh (3.32 Å) bonds per nm², for the two new faces together.", "The slab is bare and stoichiometric. A learned potential (PET-OMat) chose its cut and starting positions, from which r²SCAN relaxed it. A reconstruction may have been missed, and no other thickness was tried."], "caution": "Some of these results are doubtful; see the notes after them.", "structure": {"cell": {"a": 3.714, "b": 3.77, "c": 13.232}, "sites": [["La", "4i", 0, 0, 0.349], ["Rh", "2a", 0, 0, 0], ["N", "2d", 0.5, 0, 0.5], ["N", "4i", 0, 0, 0.1653]], "relaxed_in": "r²SCAN", "starting_structure": "a guess, made by putting other elements into another crystal's structure, and relaxing or resizing it with learned potentials", "slab": {"atoms": 24, "thickness_A": 14.3, "surface_cell": {"a": 3.77, "b": 7.13, "gamma": 105.3}}}, "values": {"surface_energy_J_per_m2": 1.37, "work_function_eV": 2.1, "tensile_surface_stress_averaged_over_directions_N_per_m": 1.2, "outer_atoms_move_out_from_slab_middle_A": {"La": -0.18}}, "ground_state": {"method": "r²SCAN", "program": "dft", "energy_above_hull_meV_per_atom": 0, "magnetic_order": "none"}, "notes_on_the_results": {"notes": ["The final run, on a finer mesh than the relaxation's, leaves forces of up to 0.08 eV/Å, so the moves are rough."]}, "run_times": {"this_property": ["The learned potential PET-OMat, first guess at the structure, which DFT may not use (6 atoms): 17 s on 4 vCPUs (AMD EPYC).", "The learned potential PET-OMat, screening and relaxations of candidate slabs, 4 runs (at most 112 atoms): from 33 s (1 face) to 2.9 min (12 faces) on 16 vCPUs, summing to 5.5 min.", "r²SCAN relaxation in a fixed cell, 5 runs (cell with vacuum): from 9 s (12 atoms, 100 k-points, 4 steps) to 5.5 min (48 atoms, 30 k-points, 7 steps) on 16 vCPUs, summing to 10 min.", "r²SCAN single point (12 atoms, 225 k-points, cell with vacuum): 49 s on 4 vCPUs (Intel Xeon).", "r²SCAN single point, 9 runs: from 17 s (6 atoms, 2,280 k-points) to 3.0 min (48 atoms, 64 k-points, cell with vacuum) on 16 vCPUs, summing to 8.8 min.", "Together these used 6.7 vCPU-hours.", "These runs were for 5 cuts of its faces together."]}}